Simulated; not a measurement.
{"formula": "Li2CdGeS4", "space_group": "Pmn2_1", "property": "dielectric response", "method": {"name": "r²SCAN perturbation theory, at 0 K", "program": "dft", "known_error": "In our tests against measurements, in r²SCAN, electronic permittivities of main-group and closed-shell compounds were typically 4% too high (65 crystals), and static ones under 20 were 4% off (85, mostly measured at room temperature)."}, "notes": ["The indices and the reflectance, at normal incidence, hold well below the gap and above the vibrations, and the polarisability is by Clausius and Mossotti's relation. A single permittivity is a mean over directions, and the single index and the reflectance follow from the mean electronic permittivity. The principal indices are listed lowest first, and the birefringence is their spread.", "Tensors have x along a and y in the plane of a and b, and a Born tensor is that of the atom at its site's listed position, with a row for each direction of the field. An element's sites are numbered in the structure's order.", "The listed frequencies are harmonic, at Γ and transverse, with each degenerate set given once. Stability away from Γ wasn't calculated.", "The static permittivity is for a cell that keeps its shape, so it leaves out any part from a piezoelectric strain.", "The remaining notes are on the crystal's structure and ground state.", "The gap in r²SCAN is typically 20 to 30% too narrow, by our tests."], "structure": {"cell": {"a": 7.775, "b": 6.856, "c": 6.403}, "sites": [["Li", "4b", 0.2462, 0.1703, 0], ["Cd", "2a", 0, 0.3513, 0.4987], ["Ge", "2a", 0, 0.6738, 1.001], ["S", "2a", 0, 0.365, 0.8981], ["S", "2a", 0, 0.6926, 0.3473], ["S", "4b", 0.2289, 0.8319, 0.8797]], "relaxed_in": "r²SCAN", "starting_structure": "a measured one from the Crystallography Open Database"}, "values": {"static_permittivity": 7.45, "electronic_permittivity": 4.54, "ionic_permittivity": 2.91, "refractive_index": 2.13, "principal_refractive_indices": [2.064, 2.148, 2.181], "birefringence": 0.117, "reflectance_below_the_gap": 0.131, "electronic_polarisability_Å3_per_formula_unit": 22.1, "static_permittivity_tensor": [[8.22, 0, 0], [0, 6.44, 0], [0, 0, 7.7]], "electronic_permittivity_tensor": [[4.76, 0, 0], [0, 4.26, 0], [0, 0, 4.61]], "born_charges_e": [{"site": "Li", "mean": 1.05, "tensor": [[0.9, 0.05, 0.09], [-0.06, 1.2, 0.08], [-0.11, -0.16, 1.05]]}, {"site": "Cd", "mean": 2.14, "tensor": [[2.48, 0, 0], [0, 1.68, 0.12], [0, -0.38, 2.25]]}, {"site": "Ge", "mean": 2.72, "tensor": [[3.07, 0, 0], [0, 2.2, -0.17], [0, 0.57, 2.88]]}, {"site": "S1", "mean": -1.68, "tensor": [[-1.24, 0, 0], [0, -1.92, -0.3], [0, -0.42, -1.89]]}, {"site": "S2", "mean": -1.69, "tensor": [[-1.26, 0, 0], [0, -1.45, 0.22], [0, 0.05, -2.37]]}, {"site": "S3", "mean": -1.79, "tensor": [[-2.42, -0.25, 0.23], [-0.12, -1.46, 0.18], [0.17, 0.03, -1.49]]}], "infrared_active_frequencies_cm-1": [60, 68, 79, 86, 92, 103, 117, 153, 167, 170, 189, 193, 221, 240, 241, 257, 260, 273, 273, 331, 340, 346, 353, 356, 359, 364, 369, 372, 376, 384, 388, 388, 394, 396, 415], "permittivity_that_each_adds": [0.0, 0.0, 0.4, 0.08, 0.03, 0.17, 0.0, 0.0, 0.03, 0.0, 0.0, 0.02, 0.26, 0.04, 0.07, 0.03, 0.0, 0.08, 0.11, 0.07, 0.01, 0.0, 0.35, 0.36, 0.02, 0.02, 0.0, 0.24, 0.01, 0.01, 0.22, 0.02, 0.15, 0.06, 0.02], "other_optical_frequencies_cm-1": [48, 84, 131, 147, 191, 224, 345, 360, 377, 388], "highest_polar_longitudinal_frequency_cm-1": 438}, "ground_state": {"method": "r²SCAN", "program": "dft", "energy_above_hull_meV_per_atom": 0, "magnetic_order": "none"}, "notes_on_the_results": {"notes": ["Of the 2.91 that the ions add to the mean permittivity, 0.40 comes from the vibration at 79 cm⁻¹ (kinetic energy 46% S and 44% Cd), 0.36 from that at 356 cm⁻¹ (87% Li and 12% S) and 0.35 from that at 353 cm⁻¹ (79% Li and 18% S). The polar vibrations' mean frequency, weighted by what each adds and taken over inverse squares, is 156 cm⁻¹.", "The lowest optical vibration's kinetic energy is 68% Cd, 19% S and 13% Ge, and the highest one's 52% Li and 40% S."]}, "run_times": {"this_property": ["r²SCAN DFPT Γ-point phonons, permittivity and Born charges with their ground state (16 atoms, 48 k-points, further k-points of its own for the field's response): 61 s on 16 vCPUs (AMD EPYC)."]}}